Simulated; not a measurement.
{"series": "Decomposition of M((CH3)3CN)(N(CH3)2)3 in the gas", "what_changes": "the metal M", "about": "These values are gathered from the members' own records, and the series may have further members that aren't given here. A pair of members is compared in the methods that have both. The methods disagree on it if two put it in opposite orders, each by more than any stated margin, and it's otherwise too close to tell if one is within that margin. Signs are counted likewise. A percentage is null where the mean size is within the margin. Agreement between methods doesn't show that they're right.", "quantities": [{"quantity": "log10 of the forward rate per second of the first step of decomposition, or of a ceiling on it, at 300 °C", "methods_and_checks": ["Single points in Gaussian bases in the DFT code, on PBE0-D3(BJ) structures, for the single steps that a search with the learned potential OrbMol-v2 found likeliest. Saddles have transition-state theory's rates, and bonds that break without one a ceiling, from rejoining at every collision. The rates are for 10 Pa of the vapour in 100 Pa of N2, and are forward ones alone, so less is lost where the products rejoin. Surfaces, chains and routes of several steps aren't counted, and can be far faster. Against 5 measured rates of silanes' and aluminium alkyls' eliminations at high pressure, the rates were off by a mean factor of 18.1 in ωB97M-V, 19.8 in PBE0-D3(BJ) and 86.0 in r²SCAN-D4. As free-energy barriers, in ωB97M-V, 8 differences between them of over 0.2 eV (0.68 on average) were 29% off, and 100% had the right sign. So ωB97M-V missed our pass mark (tenfold, with differences under 50% off and 85% right in sign). No transition metal's rate was checked, nor the slowing at low pressure."], "members": [{"member": "Nb((CH3)3CN)(N(CH3)2)3", "note": "In ωB97M-V at 300 °C the fastest is Nb((CH3)3CN)(N(CH3)2)3 → Nb((CH3)3CN)(CH3NCH2)(N(CH3)2) + HN(CH3)2, which has only a ceiling. It's for single molecules, with no oligomer counted. Its own record has doubts.", "ωB97M-V": -1.6, "PBE0-D3(BJ)": -1.6, "r²SCAN-D4": -1.8, "ωB97M(2)": -2.0}, {"member": "Ta((CH3)3CN)(N(CH3)2)3", "note": "In ωB97M-V at 300 °C the fastest is Ta((CH3)3CN)(N(CH3)2)3 → TaH((CH3)3CN)(N(CH3)2)2 + CH3NCH2, which has the rate of its saddle. It's for single molecules, with no oligomer counted. Its own record has doubts.", "ωB97M-V": -3.8, "PBE0-D3(BJ)": -4.2, "r²SCAN-D4": -3.5, "ωB97M(2)": -3.7}], "agreement": {"margin": 0.5, "all methods": {"on_each_member's_sign": {"agree": 2, "disagree": 0}, "on_each_pair's_order": {"agree": 1, "disagree": 0}}, "PBE0-D3(BJ) against ωB97M-V": {"on_each_member's_sign": {"agree": 2, "disagree": 0}, "on_each_pair's_order": {"agree": 1, "disagree": 0}, "mean_difference": -0.2, "mean_absolute_difference_as_percent_of_the_mean_size": 7.4, "mean_absolute_difference_in_changes_between_members_as_percent_of_their_mean_size": 18.2}, "r²SCAN-D4 against ωB97M-V": {"on_each_member's_sign": {"agree": 2, "disagree": 0}, "on_each_pair's_order": {"agree": 1, "disagree": 0}, "mean_difference": 0.05, "mean_absolute_difference_as_percent_of_the_mean_size": 9.3, "mean_absolute_difference_in_changes_between_members_as_percent_of_their_mean_size": 22.7}, "ωB97M(2) against ωB97M-V": {"on_each_member's_sign": {"agree": 2, "disagree": 0}, "on_each_pair's_order": {"agree": 1, "disagree": 0}, "mean_difference": -0.15, "mean_absolute_difference_as_percent_of_the_mean_size": 9.3, "mean_absolute_difference_in_changes_between_members_as_percent_of_their_mean_size": 22.7}}}]}